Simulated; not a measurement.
{"formula": "CrTiTaO6", "space_group": "P4_2nm", "property": "a calculation that gave no result", "of": {"calculation": "a slab", "settings": {"faces": 3, "most_electrons": 3000, "hybrid_electrons": 1650, "states": true, "thickness": 12, "hybrid": true}, "face": "(1 0 1)"}, "method": {"name": "a slab, for the crystal as relaxed in r²SCAN+U (U = 1 eV on Cr and 1.4 eV on Ti)", "program": "dft"}, "notes": ["The remaining notes are on the crystal's structure and ground state.", "In our tests on oxides, the gap in r²SCAN with a U missed measured ones by 0.5 eV on average, and was about as often too wide as too narrow.", "r²SCAN+U can choose the wrong magnetic order, or give one to a crystal that really has none."], "caution": "Some of these results are doubtful; see the notes after them.", "structure": {"cell": {"a": 4.631, "c": 9.005}, "sites": [["Cr", "2a", 0, 0, 0], ["Ti", "2a", 0, 0, 0.3313], ["Ta", "2a", 0, 0, 0.667], ["O", "4c", 0.1951, 0.1951, 0.4992], ["O", "4c", 0.1949, 0.1949, 0.1687], ["O", "4c", 0.1985, 0.1985, 0.8316]], "relaxed_in": "r²SCAN+U (U = 1 eV on Cr and 1.4 eV on Ti)", "starting_structure": "a calculated one from the Materials Project"}, "ground_state": {"method": "r²SCAN+U", "program": "dft", "energy_above_hull_meV_per_atom": 0, "magnetic_order": "antiferromagnetic"}, "notes_on_the_results": {"notes": ["Those differ slightly, which adds to the error of any difference between the runs, and can by itself fail a check.", "The slab of (1 0 1) gave no values. A run needed more time or memory than it was given."]}, "run_times": {"this_calculation": ["The learned potential PET-OMat, first guess at the structure, which DFT may not use (36 atoms): 11 s on 4 vCPUs (Intel Xeon).", "The learned potential PET-OMat, screening and relaxations of candidate slabs, 5 runs: from 12 s (at most 96 atoms) to 10 min (at most 200 atoms, 8 faces) on 16 vCPUs (AMD EPYC), summing to 17 min.", "r²SCAN+U relaxation in a fixed cell, 4 runs (spin-polarised, cell with vacuum): from 1.9 min (72 atoms, 8 k-points, 8 steps) to 9.6 min (216 atoms, 4 k-points, 8 steps) on 16 vCPUs (AMD EPYC), summing to 19 min.", "r²SCAN+U single point, 9 runs (spin-polarised): from 18 s (36 atoms, 36 k-points) to 7.3 min (216 atoms, 6 k-points, cell with vacuum) on 16 vCPUs (AMD EPYC), summing to 19 min.", "r²SCAN+U single point with band energies, 3 runs (spin-polarised): from 19 s (36 atoms, 45 k-points, bands at 1 k-point) to 19 min (216 atoms, 6 k-points, bands at 14 k-points, cell with vacuum) on 16 vCPUs (AMD EPYC), summing to 28 min.", "HSE06 single point with band energies (36 atoms, 45 k-points, bands at 6 k-points, spin-polarised): 2.1 min on 32 vCPUs (AMD EPYC).", "HSE06 single point, 2 runs (spin-polarised, cell with vacuum): 4.5 min (72 atoms, 6 k-points) and 7.8 min (144 atoms, 2 k-points) on 16 vCPUs (AMD EPYC).", "r²SCAN+U single point (180 atoms, 6 k-points, spin-polarised, cell with vacuum): 48 min on 32 vCPUs (AMD EPYC).", "r²SCAN+U single point, out of memory (180 atoms, 36 k-points, spin-polarised, cell with vacuum): 1.9 min on 32 vCPUs (Intel Xeon).", "Together these used 53 vCPU-hours."]}}